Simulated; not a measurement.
{"formula": "YPd2Ge", "space_group": "Pnma", "property": "electric field gradients and quadrupole couplings", "method": {"name": "r²SCAN", "program": "our DFT code", "known_error": "In our tests on 74 crystals, 83 quadrupole couplings of various elements lay typically 10% from the measured ones, and within 25% four times in five, though small ones can be far off."}, "notes": ["The gradients are for atoms at rest. Vzz is the tensor's principal value of largest size. A coupling is the size of eQVzz/h, for the isotope's tabulated quadrupole moment Q (Stone, IAEA, INDC(NDS)-0833, 2021).", "The gradient at Pd is what is left of large parts that cancel. In our repeats of gradients over 0.3 × 10²¹ V/m² that passed our other checks, our DFT code's and VASP's sizes differed by over a quarter at 3 of 36 sites of Pd and 12 of 55 of Pt."], "caution": "Some of these results are doubtful; see the notes after them.", "structure": {"cell": {"a": 7.395, "b": 7.067, "c": 5.577}, "sites": [["Y", "4c", 0.0295, 0.25, 0.1457], ["Pd", "8d", 0.1808, 0.0519, 0.5881], ["Ge", "4c", 0.3791, 0.25, 0.8551]], "relaxed_in": "r²SCAN", "starting_structure": "a calculated one from the Materials Project"}, "values": {"sites": {"Y": {"Vzz_1e21_V_per_m2": -3.77, "asymmetry": 0.98}, "Pd": {"Vzz_1e21_V_per_m2": -5.53, "asymmetry": 0.51, "isotope": "105Pd", "quadrupole_coupling_size_MHz": 88.2, "highest_NQR_line_MHz": 25.3}, "Ge": {"Vzz_1e21_V_per_m2": 5.08, "asymmetry": 0.73, "Vzz_axis": "at 61° to its shortest bond (to Pd)", "isotope": "73Ge", "quadrupole_coupling_size_MHz": 24.1, "highest_NQR_line_MHz": 3.83}}}, "ground_state": {"method": "r²SCAN", "program": "our DFT code", "energy_above_hull_meV_per_atom": 0, "magnetic_order": "none"}, "notes_on_the_results": {"notes": ["By Löwdin's projections, Ge's p orbital along the axis of Vzz holds 1.00 electrons, and the two across it 1.08 each on average. These counts move charge from anions to cations, so they compare only between sites with like neighbours, and to about 0.03 electron. In our tests an imbalance of under 0.2 electron followed the gradient poorly.", "At Y and Pd, a coarser mesh of k-points may change the gradient by up to a quarter, or by 0.04 × 10²¹ V/m² where it is small.", "Where the asymmetry is near 1, Vzz's sign and axis say little."]}, "run_times": {"this_property": ["Our DFT code, r²SCAN single point with electric field gradients, 2 runs (16 atoms): 13 s (300 k-points) and 21 s (672 k-points) on 16 vCPUs (AMD EPYC).", "Our DFT code, r²SCAN single point (16 atoms, 300 k-points): 20 s on 16 vCPUs (AMD EPYC).", "Together these used 14 vCPU-minutes."]}}